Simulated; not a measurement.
{"film": "amorphous In–Ga–Zn oxide (In:Ga:Zn = 1:4:1)", "defect": "one added O", "series": "Added O atoms in amorphous In–Ga–Zn oxide (In:Ga:Zn = 1:4:1), from site to site", "method": "Plane-wave PAW DFT in our DFT code, at the one k-point (¼, ¼, ¼) and at the film's own fixed lattice. r²SCAN found the structures, with the middle of a smooth cutoff at 330 eV in the searches and then at 540 eV. HSE06, DD-PBE0 and HISS are single points at those structures, at 510 eV. DD-PBE0 has 1/ε∞ = 0.294 of exact exchange, by the film's calculated ε∞, and HISS is a double range-separated hybrid. An even number of electrons was relaxed without spin, and then tested for a lower magnetic state in r²SCAN, but in the hybrids only at a peroxide's saddles with a narrow gap. \"HSE06, relaxed\" is no single point, but has each structure converged again in HSE06. At each charge DFT relaxed starting structures about the site. Where a first round of those gave a form of the wanted sort, with an even number of electrons, a learned potential proposed more. The lowest form of that sort was taken, which needn't be the lowest in the cell. Where hops were searched, it then settled, step by step, into any lower minimum that it reaches with its charge kept, either over less than 0.2 eV or, if that minimum is no hop away, by a way no higher than its lowest hop. The film wasn't annealed about it. At −2 the added O is an oxide ion like the rest, and is taken to be the one that is left over when all O are matched to the perfect film's sites by the least movement. At 0 two O are bonded, as a peroxide. The first starts lay within about 3.5 Å of the chosen O, and were followed wherever they relaxed to. The charge −1, which has one hole within 4.2 Å of the added O, was searched from their forms. A single hole counts as trapped if two atoms have at least 0.45 of its spin in r²SCAN, by Hirshfeld's moments. r²SCAN tends to spread a hole, and to distort the film too little about it. It may find none where a hybrid would, and the hybrids' single points may bind one too weakly. That, or a missed form, would make the correlation energy U too low. So a hole was also relaxed in HSE06 directly, with the metals pushed back from one O near the defect, and the spin set there. It began from r²SCAN's lowest minimum, or from the form with no hole, and r²SCAN's starts may include its result. In \"HSE06, relaxed\", levels and comparisons between sites take the lower of the two forms, unless that hole went over 4.2 Å away. Where it's over 0.1 eV the lower, those comparisons leave out the other methods' values that involve this charge, as a film's means always do. They leave out those values in every method where HSE06's hole didn't stay at the defect, and r²SCAN's lies over 0.2 eV above one that spread or went elsewhere. A formation energy has the Fermi level at the same method's conduction edge, counts O from ½O₂ at rest, and has Kumagai and Oba's correction for a charge's images. A level (q/q′) is the Fermi level at which those charges' lowest forms tie. Unless they say otherwise, levels are counted from the same method's conduction edge in the perfect cell, with its atoms at rest, so a positive one is in the band. The valence edge is that cell's highest filled level, and a level under it means that the holes would rather be in the band. Two charges' forms may lie at different places, and what is calculated from both then includes the energy of that move. The edges are from a 2×2×2 mesh through Γ. Electrons that spread over more than a quarter of the atoms are the band's, and give no value. Atoms' charges and spins, lengths and harmonic wavenumbers are r²SCAN's, the last with all but the defect's own atoms held. A free energy adds the ideal gases, those atoms' modes and an O₂'s spin states, less the chosen O's three modes for each O of the film that those atoms include or replace, and no other change in the film's vibrations or edges. To see whether the glass itself had relaxed, each of r²SCAN's forms was undone and relaxed, which can miss a gain. A form one hop away wasn't, and may include one. It's the end of a hop that was recorded, and others may end lower. In, Ga and Zn count as bonded to O, F or N within 2.65, 2.35 and 2.5 Å, and to Cl within 0.35 more. Two anions are bonded within 2.1 Å, or 2.3 with Cl. A metal's count of O leaves out an added O₂. Its bond to O is broken or made if it passes that length by 0.15 Å on both sides. Coordinates are in Å from the middle of the defect's anions, or from the O that has most of a lone hole, as are a form's distances to the chosen site and to other forms. The film's change leaves out any atom that is added or taken out, with its bonds.", "film's_making": "The film is modelled by 8 cubic, periodic and stoichiometric cells of 174 atoms, with no surface and no hydrogen of their own. A learned potential cooled each from a melt, at 10 K/ps from 1,900 to 700 K, at no pressure. r²SCAN relaxed the cells to zero pressure, though a cube keeps a shear stress of about 1 GPa, and aged them: it put a vacancy (neutral, and +2) or a proton at each O, or a hydride beside each metal atom, relaxed, undid that and relaxed again, and kept any form that was over 0.04 eV lower with no O–O or metal–metal bond. A wider search can still find lower ones. A sputtered or ALD film isn't made so, and its structure may differ.", "known_errors": "At 30 sites of ten such defects in three compositions, r²SCAN's search was repeated with up to twice the starts and other random shakes. Of their 55 forms, 51 kept their energy within 0.05 eV. The other four differed by 0.3 to 0.5 eV (20 to 35% of r²SCAN's mean gap), two each way, so a search can miss a lower form. In cells four times as large, relaxed again in r²SCAN at the lower cutoff and with no new search, 55 formation energies moved by 0.13 eV, and 39 levels by 0.12 (root mean squares; both about 9% of that gap). Those of charged added O, of two holes and of two trapped electrons moved by up to 0.5. At the same structures, 16 r²SCAN levels differed in VASP by 0.04 eV, and 47 formation energies by 0.08 (root mean squares; 3 and 6% of that gap). From each method's conduction edge, 27 two-electron levels of added O, and of N, F or Cl in an O's place, lay on average 0.60 eV higher in r²SCAN than in the RPA with G₀W₀'s edge, and 0.42 higher in HSE06 (20 and 14% of G₀W₀'s gap). DD-PBE0's and HISS's differed from the RPA's by 2 and 4% of it (root mean squares).", "lab_check": "No energy or level of this defect in an amorphous film was compared with a measurement, so those and their trends with composition are unchecked. We found no sound measured energy of a peroxide of In, Ga or Zn. In crystals, the enthalpies of making Li₂O₂, SrO₂ and BaO₂ from their metals' oxides and O₂ were compared with measured ones, at 298 K and with r²SCAN's harmonic modes. HSE06's were too high by 0.29 eV for each added O (a root mean square; 49% of their size), which misses our bar of 0.2 eV, DD-PBE0's by 49%, HISS's by 41% and r²SCAN's by 27%. HSE06's changes between metals were off by 17% of the measured changes, within our bar of 50%. HSE06's gap of amorphous InGaZnO₄ is 21% under measured ones, and DD-PBE0's and HISS's are 8 to 9% over.", "cell": {"atoms": "In12 Ga48 Zn12 O102", "side_Å": 12.8, "film's_density_g/cm³": 5.53}, "site": "cell 8, site 91, an O that was chosen at random, apart from its cell's others", "cell's_gap_eV": {"r²SCAN": 1.56, "HSE06": 2.76, "DD-PBE0": 3.91, "HISS": 3.7, "HSE06, relaxed": 2.81}, "calculated_static_permittivity_in_the_correction": 11.9, "charges": [{"charge": "0", "starting_structures": "51", "it_is": "a peroxide ion", "bonds": ["O–O at 1.497 Å"], "its_anions": [{"atom": "O", "its_metals_(and_how_many_O_each_has)": "Ga at 1.95 Å (5 O), Ga at 2.09 Å (5 O)", "Bader_charge_e": -0.7}, {"atom": "O", "its_metals_(and_how_many_O_each_has)": "Ga at 1.92 Å (5 O), Ga at 1.96 Å (5 O)", "Bader_charge_e": -0.76}], "from_the_chosen_site_Å": 2.96, "film's_change": {"furthest_move": "O by 0.57 Å", "move_over_0.5_Å": "1 O and 1 Ga", "bonds_broken": "1 Ga–O"}, "atoms_within_3.5_Å_xyz": "O -0.03 -0.22 0.71; O 0.03 0.22 -0.71; Ga 0.21 -1.70 -0.74; Ga 1.42 1.55 -1.08; Ga -1.73 -0.16 1.68; O -1.53 -2.27 -0.76; O 1.31 2.48 0.59; O 2.86 0.27 0.31; O 1.44 -2.67 0.16; O -3.13 -0.15 0.48; O 1.52 0.62 -2.76; O -1.28 -1.80 2.34; O -1.19 1.21 2.77; O -2.05 1.24 -2.22; In -2.81 -0.71 -1.61; Ga 2.52 1.57 1.56; O -1.52 2.99 0.36; O 0.89 -2.28 -2.46; O 0.32 2.90 -1.93", "its_own_atoms'_wavenumbers_cm⁻¹": [895, 503, 438, 328, 273, 218], "formation_energy_eV": {"r²SCAN": 1.19, "HSE06": 1.37, "DD-PBE0": 1.34, "HISS": 1.29, "HSE06, relaxed": 1.36}, "to_add_for_a_free_energy_eV": {"against": "0.2 bar of O₂"}}, {"charge": "−1", "starting_structures": "9, of which 7 spread the hole over many atoms", "its_anions": [{"atom": "O", "its_metals_(and_how_many_O_each_has)": "In at 2.17 Å (5 O), In at 2.28 Å (6 O)", "Bader_charge_e": -0.86, "spin": 0.72}], "atoms_with_at_least_0.1_of_the_hole's_spin": [{"atom": "O", "its_metals_(and_how_many_O_each_has)": "In at 2.17 Å (5 O), In at 2.28 Å (6 O)", "Bader_charge_e": -0.86, "spin": 0.72, "is_the_defect's_own_atom": true}, {"atom": "O", "its_metals_(and_how_many_O_each_has)": "Ga at 1.85 Å (4 O), Ga at 1.87 Å (4 O), In at 2.17 Å (6 O)", "Bader_charge_e": -1.23, "spin": 0.15, "from_the_first_Å": 2.41, "is_the_defect's_own_atom": false}], "from_the_chosen_site_Å": 4.4, "film's_change": {"furthest_move": "O by 0.61 Å", "move_over_0.5_Å": "1 O", "bonds_broken": "1 Ga–O", "bonds_made": "1 Ga–O"}, "atoms_within_3.5_Å_xyz": "O 0.00 0.00 0.00; In -1.54 -0.90 -1.24; In -0.84 -0.59 2.03; O 1.97 -0.20 -1.36; Ga 0.94 1.23 -1.90; O -2.45 -0.60 0.67; O -0.69 0.51 -2.65; In 2.69 -0.33 0.68; O 1.26 -0.27 2.50; O 0.69 2.66 -0.80; O -0.29 -2.54 -1.57; O -0.41 -2.59 1.47; Ga 0.56 -3.00 -0.01; O 2.24 -2.37 0.31", "formation_energy_eV": {"r²SCAN": -0.08, "HSE06": 0.03, "DD-PBE0": -0.51, "HISS": -0.65, "HSE06, relaxed": 0.02}, "of_which_the_images'_correction_in_r²SCAN_eV": 0.11, "the_hole_as_it_relaxed_in_HSE06_directly,_with_that_method's_lengths_and_spins": {"its_anions": [{"atom": "O", "its_metals_(and_how_many_O_each_has)": "In at 2.17 Å (5 O), In at 2.27 Å (6 O)", "spin": 0.82}], "atoms_with_at_least_0.1_of_the_hole's_spin": [{"atom": "O", "its_metals_(and_how_many_O_each_has)": "In at 2.17 Å (5 O), In at 2.27 Å (6 O)", "spin": 0.82, "is_the_defect's_own_atom": true}], "from_the_chosen_site_Å": 4.34, "from_the_other_charges'_forms_Å": {"0": 7.1, "−2": 0.3}, "film's_change": {"furthest_move": "O by 0.60 Å", "move_over_0.5_Å": "1 O", "bonds_broken": "1 Ga–O", "bonds_made": "1 Ga–O"}, "formation_energy_eV": {"HSE06, relaxed": 0.02}, "notes": ["This is from a second start. From the first, which isn't counted, the hole went to an O 6.7 Å away, where it lies 0.34 eV higher."]}}, {"charge": "−2", "starting_structures": "48", "it_is": "an oxide ion", "its_anions": [{"atom": "O", "its_metals_(and_how_many_O_each_has)": "In at 2.12 Å (5 O), In at 2.15 Å (6 O), In at 2.21 Å (6 O)", "Bader_charge_e": -1.31}], "from_the_chosen_site_Å": 4.66, "film's_change": {"furthest_move": "O by 0.76 Å", "move_over_0.5_Å": "4 O, 2 Ga and 1 In", "bonds_broken": "1 In–O, 1 Ga–O and 1 Zn–O", "bonds_made": "2 Ga–O and 1 Zn–O"}, "atoms_within_3.5_Å_xyz": "O 0.00 0.00 0.00; In -1.58 -0.64 -1.26; In -1.02 -0.41 1.85; In 2.14 -0.12 0.56; Ga 0.92 1.40 -2.02; O 2.17 0.11 -1.58; O 1.05 -0.11 2.52; O -2.66 -0.49 0.56; Ga 0.38 -2.80 -0.15; O -0.55 -2.45 1.37; O -0.74 0.69 -2.78; O -0.49 -2.38 -1.72; O 0.51 2.79 -0.92; O 2.08 -2.20 0.12", "its_own_atoms'_wavenumbers_cm⁻¹": [516, 454, 255], "formation_energy_eV": {"r²SCAN": -1.4, "HSE06": -1.63, "DD-PBE0": -2.65, "HISS": -2.72, "HSE06, relaxed": -1.66}, "of_which_the_images'_correction_in_r²SCAN_eV": 0.45, "to_add_for_a_free_energy_eV": {"against": "0.2 bar of O₂"}}], "between_the_charges'_forms_in_r²SCAN_Å": {"0 and −1": 7.2, "0 and −2": 7.4, "−1 and −2": 0.3}, "levels_from_the_conduction_edge_eV": {"(0/−2)": {"r²SCAN": -1.3, "HSE06": -1.5, "DD-PBE0": -2.0, "HISS": -2.01, "HSE06, relaxed": -1.51}, "(0/−1)": {"r²SCAN": -1.27, "HSE06": -1.34, "DD-PBE0": -1.86, "HISS": -1.94, "HSE06, relaxed": -1.34}, "(−1/−2)": {"r²SCAN": -1.32, "HSE06": -1.67, "DD-PBE0": -2.14, "HISS": -2.07, "HSE06, relaxed": -1.68}}, "those_levels_over_the_valence_edge_eV": {"(0/−2)": {"r²SCAN": 0.27, "HSE06": 1.26, "DD-PBE0": 1.91, "HISS": 1.7, "HSE06, relaxed": 1.3}, "(0/−1)": {"r²SCAN": 0.29, "HSE06": 1.42, "DD-PBE0": 2.05, "HISS": 1.76, "HSE06, relaxed": 1.47}, "(−1/−2)": {"r²SCAN": 0.24, "HSE06": 1.1, "DD-PBE0": 1.77, "HISS": 1.63, "HSE06, relaxed": 1.13}}, "correlation_energy_U,_the_second_electron's_level_less_the_first's_eV": {"r²SCAN": -0.05, "HSE06": -0.33, "DD-PBE0": -0.28, "HISS": -0.13, "HSE06, relaxed": -0.34}, "stablest_of_these_charges_at_the_conduction_edge,_before_any_hop": {"r²SCAN": "−2", "HSE06": "−2", "DD-PBE0": "−2", "HISS": "−2", "HSE06, relaxed": "−2"}, "those_methods_agree_on_it": true, "repeats": [{"method": "r²SCAN in VASP 6.6.1, with its usual PAW potentials (In_d, Ga_d, Zn and O), at 600 eV and at the same k-point and structures. Where a filled level lies within 0.5 eV of the conduction edge, the lower of a singlet and a triplet is taken. A charged cell's PBEsol start warns of BRMIX, as it begins from neutral atoms. The gases, the alignment, the gap and the edge are VASP's own, the last two from a run at Γ alone.", "cell's_gap_eV": 1.52, "formation_energy_by_charge_eV": {"0": 1.18, "−2": -1.39}, "level_(0/−2)_from_the_conduction_edge_eV": -1.28}], "note_on_the_runs": "A run of rough relaxations has up to four, with the time of all and the steps of the longest.", "run_times": ["rough r²SCAN relaxations of a search, in our DFT code, 41 runs (174 to 175 atoms): 126 to 1,296 s each on 4 vCPUs (AMD EPYC, Intel Xeon).", "relaxations with a learned potential, and not DFT, 2 runs (175 atoms): 6 s each on one shared H100.", "r²SCAN relaxation and single point, in our DFT code, 5 runs (174 to 175 atoms): 142 to 1,118 s each on 8 vCPUs (AMD EPYC, Intel Xeon).", "single points in HSE06, DD-PBE0, HISS, with the search for lower states, in our DFT code, 5 runs (174 to 175 atoms): 38 to 116 s each on one H100.", "HSE06 relaxation and single point, in our DFT code, 7 runs (174 to 175 atoms): 22 to 103 s each on one H100.", "r²SCAN force constants by finite differences, in our DFT code, 3 runs (174 to 175 atoms): 206 to 713 s each on 8 vCPUs (AMD EPYC, Intel Xeon).", "the molecule O₂ in each method, in our DFT code (2 atoms): 68 s on one H200.", "rough r²SCAN relaxations of a search, in our DFT code (174 atoms): 40 s on 8 vCPUs (AMD EPYC).", "single points in r²SCAN, HSE06, DD-PBE0, HISS, with the search for lower states, in our DFT code (174 atoms): 137 s on one H100.", "single points in HSE06, with the search for lower states, in our DFT code (174 atoms): 43 s on one H100."]}